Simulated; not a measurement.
{"formula": "K3CeP2", "space_group": "Ibam", "property": "relaxed structure and formation energy", "method": {"name": "r²SCAN+rVV10", "program": "dft", "known_error": "On compounds with a large volume per atom in our tests, it missed measured formation enthalpies by 0.06 eV per atom and volumes by 1.7% on average. Its competing phases and elements may have used any of our builds. Put on one zero, their energies agreed within 0.13 meV per atom in nine of ten, but about one magnetic run in fifty ended in another state."}, "notes": ["The hull is built from a list of measured and predicted phases of these elements, in the same method. Most of those were relaxed by a learned potential and then loosely by DFT, which in a few left the potential's cell as it was.", "A label such as K1 counts that element's sites, in the structure's order.", "The formation energy is relative to bcc K, fcc Ce and black P (measured enthalpies usually start from red P or else from white P, which lies higher).", "Our list of phases has no other structure of this formula, so none was compared.", "r²SCAN leaves the 4f electron of trivalent Ce at the Fermi level, which can make an insulator a metal. A partly filled 4f shell has several states in r²SCAN, and a calculation can end in one that is up to 0.1 eV per atom above the lowest.", "In our tests on intermetallic compounds and pnictides of trivalent Ce, HSE06 narrowed the gap in over a third, and widened it in most others. So the gap in r²SCAN+rVV10 can be too wide as well as too narrow.", "r²SCAN+rVV10 can choose the wrong magnetic order, or give one to a crystal that really has none.", "The moment on Ce is the spin alone, without the orbital moment, which opposes the spin and is usually larger."], "structure": {"cell": {"a": 7.757, "b": 15.077, "c": 7.392}, "sites": [["K", "4a", 0, 0, 0.25], ["K", "8j", 0.2112, 0.3053, 0], ["Ce", "4b", 0.5, 0, 0.25], ["P", "8j", 0.1995, 0.5996, 0]], "relaxed_in": "r²SCAN+rVV10", "before_relaxation": {"source": "a calculated one from the Open Quantum Materials Database", "space_group": "Ibam", "cell": {"a": 7.897, "b": 15.206, "c": 7.518}, "sites": [["K", "4a", 0, 0, 0.25], ["K", "8j", 0.1984, 0.3016, 0], ["Ce", "4b", 0.5, 0, 0.25], ["P", "8j", 0.1992, 0.5994, 0]]}}, "values": {"formation_energy_eV_per_atom": -0.725, "energy_above_hull_meV_per_atom": 94, "cohesive_energy_eV_per_atom": 3.09, "band_gap_eV": 0.72, "gap_is_direct": false, "least_direct_gap_eV": 0.78, "density_g_per_cm3": 2.45, "volume_Å3_per_atom": 36.02, "magnetic_order": "antiferromagnetic", "kind_of_order_is_decided_in_this_method": true, "net_moment_μB_per_formula_unit": 0.0, "dimensions_of_bonding": 3, "is_polar": false, "nearest_neighbours_Å": {"Ce–P": 2.84, "K–P": 3.18}, "neighbours": {"K1": "4 P at 3.33 Å [KP₄, with angles of 91, 113 and 126°]", "K2": "4 P (1 at 3.18, 1 at 3.49 and 2 at 3.97 Å) and 2 Ce at 3.84 Å [KP₄, with angles of 80, 111, 127 and 138°; 1 more P at 4.44 Å]", "Ce": "4 P at 2.84 Å and 2 Ce at 3.70 Å [CeP₄ tetrahedron, angles 99 to 116°]", "P": "2 Ce at 2.84 Å (81° apart) and 6 K (4 at 3.18 to 3.49 and 2 at 3.97 Å)"}, "shortest_distances_of_other_pairs_Å": {"K–K": 3.7}, "lowest_mixture_of_other_formulas": [{"formula": "K3P", "space_group": "P6_3/mmc", "share_of_atoms": 0.667, "formation_energy_eV_per_atom": -0.36, "structure_is_from": "the Materials Project"}, {"formula": "CeP", "space_group": "Fm-3m", "share_of_atoms": 0.333, "formation_energy_eV_per_atom": -1.735, "structure_is_from": "the Materials Project"}], "energy_above_that_mixture_meV_per_atom": 94}, "notes_on_the_results": {"notes": ["DFT reaches this structure both by itself and after a learned potential has taken the relaxation's first steps. No distortion of lower symmetry was looked for, except any that an order of spins or orbitals brings, so the crystal may be unstable against one.", "Through its 4 P, Ce shares edges with 2 Ce. That count leaves out K.", "The band gap is indirect, from the zone-boundary point k = (0.5, 0.5, 0) to Γ. The least direct gap lies at Γ. Here k is in the reciprocal axes of the conventional cell."]}, "run_times": {"relaxation_and_ground_state": ["The learned potential PET-MAD, first guess at the structure, which DFT may not use (12 atoms): 21 s on 4 vCPUs (Intel Xeon).", "r²SCAN+rVV10 single point, 4 runs (12 atoms): from 11 s (32 k-points, light settings) to 39 s (3×3×3 k-mesh, spin-polarised) on 4 vCPUs (Intel Xeon), summing to 1.9 min.", "r²SCAN+rVV10 single point, 4 runs (24 atoms, spin-polarised, light settings): from 12 s to 25 s (both of those: 24 k-points) on 16 vCPUs (Intel Xeon), summing to 67 s.", "r²SCAN+rVV10 relaxation, 2 runs (12 atoms, spin-polarised): 22 s (96 k-points, 2 steps) and 32 s (48 k-points, 7 steps) on 16 vCPUs (Intel Xeon).", "r²SCAN+rVV10 single point, 5 runs (spin-polarised): from 31 s (24 atoms, 16 k-points, light settings) to 82 s (12 atoms, 128 k-points) on 16 vCPUs (Intel Xeon), summing to 5.1 min.", "r²SCAN+rVV10 single point, 3 runs (12 atoms, spin-polarised, light settings): from 72 s (48 k-points) to 1.9 min (32 k-points) on 4 vCPUs (Intel Xeon), summing to 4.3 min.", "r²SCAN+rVV10 relaxation, 3 runs (12 atoms, spin-polarised): from 77 s (96 k-points, 2 steps) to 1.8 min (48 k-points, 8 steps) on 16 vCPUs (Intel Xeon), summing to 4.5 min.", "r²SCAN+rVV10 single point with band energies, 2 runs (12 atoms, 96 k-points, spin-polarised): 25 s (bands at 20 k-points) and 57 s (bands at 55 k-points) on 16 vCPUs (Intel Xeon).", "Together these used 3.9 vCPU-hours."]}}